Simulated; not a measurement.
{"material": "amorphous Ti₀.₉Sc₀.₁O₁.₉₅ on monolayer MoTe₂", "family": "amorphous insulators on monolayer channels", "design": {"channel": "MoTe2", "host": "Ti", "guest": "Sc", "share": 0.1, "nitrogen": 0}, "what": "one periodic stack of amorphous Ti₀.₉Sc₀.₁O₁.₉₅ and monolayer MoTe₂, with two interfaces", "formula": "Mo12Sc4Ti40H8O90Te24", "method": "A stack is periodic, with one perfect trigonal prismatic sheet of 12 formula units between the two faces of a film of the insulator. The film was melted and quenched alone by the learned potential PET-MAD, with every mass set to 25 u, and four hydrogens on each face, which extra anions balance (two H₂O in an oxide). Restraints kept it within 21 Å, the anions apart, and each hydrogen on an anion near its face. That potential, with D3's dispersion, laid the sheet on the film and set the stack's height. Then r²SCAN+rVV10 relaxed its atoms for up to about eight steps at Γ, and r²SCAN at one other k-point lined up the sheet and the film's middle by the potentials at their atoms. The insulator's edges are medians over 6 cells of the glass alone, which PET-MAD quenched and r²SCAN relaxed. They are from PBE0 with 1/ε∞ of exact exchange, in one snapshot of PET-MAD's zero-point and 300 K vibrations. The sheet is cut from the 2H crystal, as r²SCAN+rVV10 relaxes that. Its edges are the free sheet's in HSE06, each moved as spin–orbit coupling moves r²SCAN's. The code is our DFT code, but for the crystal, the spin–orbit shifts and the glass's ε∞, which are VASP's.", "check_against_measurements": {"summary": "This method failed its check, against 20 barriers for holes by photoemission on MoS₂ and WS₂ of one or more layers. A change of insulator was 1.31 eV off (root mean square), where 0.5 was allowed and predicting no change gives 1.28. The values were 1.0 eV off, and the worst, one each of TiO₂ and ZnO, 2.5 eV. Three changes of channel on silica were 0.95 eV off, against 0.57. Six conduction edges by internal photoemission were from 0.4 eV too low to 1.4 eV too high. These figures are from before hydrogen was tethered to the anions in the melt. The channel's gap, which the barrier for electrons subtracts, is unchecked, as are the density, the permittivity and the bonds.", "properties": {}}, "caveats": ["The barriers rest on the dipoles of the film's faces, which the potential and the assumed amount of hydrogen set, and the standard errors leave that out. The potential feels no long-range field, and nothing keeps a film unpolarised. So a stack's barriers are for the film's middle, between faces whose own can differ by 2 eV. An insulator that is grown on a sheet may meet it quite differently, and its screening of the sheet's gap isn't included.", "A stack has a gap if r²SCAN gives it over 0.3 eV at its one k-point. The others are averaged in, and the mean is unsound if they are the majority.", "By our own rule, a cell is partly crystallised if its cations' strongest Bragg peak is over half a perfect crystal's. Glassy ones have 0.15 to 0.4 of it, and some lie between.", "The hybrid's gaps of these glasses can miss those of real films by about 2 eV either way. Silica's is 9.9 eV against a measured 8.9 (Afanas'ev and Stesmans, 2000).", "The quick quench leaves defects in some films, such as molecules of water, or silicon with under four anions."], "this_stack": {"electron_barrier_ev": -0.054, "hole_barrier_ev": 3.451, "r2scan_gap_at_one_k_point_ev": 0.736}, "mean_of_all_stacks": {"electron_barrier_ev": -0.042, "hole_barrier_ev": 3.437, "percent_with_a_gap": 100.0}, "partly_crystallised": false, "strongest_bragg_peak_of_the_cations": 0.359, "closest_pair_across_without_hydrogen": {"atoms": "Te–O", "angstrom": 2.96}, "hydrogens_on_no_anion": 0, "quench_ps": 15.0, "structure_from_learned_potential": {"lattice_angstrom": [[12.271, 0.0, 0.0], [-6.135, 10.627, 0.0], [0.0, 0.0, 21.316]], "sites_fractional": [["Mo", 0.1787, 0.7095, 0.0913], ["Te", 0.8451, 0.3748, 0.0055], ["Te", 0.8425, 0.3725, 0.171], ["Mo", 0.345, 0.043, 0.0927], ["Te", 0.0131, 0.7099, 0.0061], ["Te", 0.0112, 0.7096, 0.1741], ["Mo", 0.178, 0.2081, 0.0933], ["Te", 0.8431, 0.875, 0.008], ["Te", 0.8467, 0.8761, 0.1765], ["Mo", 0.3461, 0.5429, 0.0929], ["Te", 0.0117, 0.2058, 0.0075], ["Te", 0.0114, 0.2099, 0.177], ["Mo", 0.5122, 0.8775, 0.0942], ["Te", 0.1803, 0.5422, 0.0072], ["Te", 0.1767, 0.5408, 0.1742], ["Mo", 0.5127, 0.3754, 0.0926], ["Te", 0.1796, 0.0435, 0.0073], ["Te", 0.1775, 0.0412, 0.177], ["Mo", 0.6791, 0.7092, 0.0936], ["Te", 0.3441, 0.3746, 0.0104], ["Te", 0.3462, 0.3758, 0.1772], ["Mo", 0.8447, 0.0422, 0.0927], ["Te", 0.5134, 0.7125, 0.0107], ["Te", 0.512, 0.7093, 0.178], ["Mo", 0.6761, 0.2061, 0.0894], ["Te", 0.3469, 0.878, 0.009], ["Te", 0.3433, 0.8752, 0.1773], ["Mo", 0.8453, 0.543, 0.0898], ["Te", 0.5093, 0.2083, 0.0068], ["Te", 0.514, 0.2085, 0.1763], ["Mo", 0.0123, 0.8767, 0.0909], ["Te", 0.6767, 0.5431, 0.0072], ["Te", 0.6808, 0.5416, 0.1764], ["Mo", 0.012, 0.374, 0.09], ["Te", 0.6774, 0.0389, 0.0073], ["Te", 0.6792, 0.0449, 0.1773], ["O", 0.7203, 0.8433, 0.6108], ["O", 0.723, 0.0462, 0.7326], ["O", 0.8801, 0.2807, 0.8023], ["O", 0.2524, 0.5291, 0.8004], ["O", 0.4926, 0.8989, 0.6522], ["O", 0.3339, 0.7448, 0.5432], ["O", 0.2469, 0.0621, 0.4518], ["Ti", 0.5563, 0.8915, 0.7264], ["Ti", 0.1729, 0.8726, 0.4189], ["O", 0.5268, 0.5524, 0.4395], ["Ti", 0.0938, 0.2451, 0.3736], ["O", 0.7265, 0.6456, 0.7645], ["Ti", 0.0494, 0.7632, 0.5585], ["O", 0.1216, 0.0395, 0.8294], ["Ti", 0.3064, 0.1681, 0.3726], ["O", 0.2082, 0.1235, 0.6595], ["O", 0.9343, 0.0214, 0.6372], ["O", 0.856, 0.7465, 0.6571], ["O", 0.739, 0.5034, 0.6433], ["O", 0.4501, 0.4869, 0.779], ["Ti", 0.3024, 0.59, 0.5699], ["O", 0.9957, 0.1523, 0.7561], ["Ti", 0.8411, 0.1081, 0.7891], ["O", 0.3842, 0.3242, 0.424], ["O", 0.1547, 0.8939, 0.7089], ["O", 0.6335, 0.3829, 0.4126], ["Ti", 0.3546, 0.47, 0.4142], ["O", 0.1825, 0.3546, 0.4379], ["Ti", 0.121, 0.724, 0.6856], ["O", 0.8167, 0.6418, 0.4117], ["O", 0.5823, 0.6054, 0.6635], ["O", 0.3008, 0.2792, 0.8636], ["Ti", 0.2331, 0.9912, 0.6364], ["Ti", 0.3998, 0.8905, 0.5829], ["O", 0.0835, 0.4442, 0.7208], ["O", 0.4528, 0.7115, 0.7383], ["O", 0.5116, 0.8024, 0.4334], ["O", 0.0649, 0.3099, 0.6184], ["O", 0.0575, 0.1082, 0.4226], ["Ti", 0.5053, 0.1446, 0.5286], ["O", 0.2189, 0.8285, 0.6164], ["O", 0.0291, 0.8833, 0.4423], ["O", 0.3671, 0.0318, 0.5745], ["O", 0.8691, 0.3826, 0.6656], ["O", 0.137, 0.4821, 0.5444], ["O", 0.3487, 0.5871, 0.4687], ["Ti", 0.797, 0.3343, 0.7431], ["Ti", 0.4508, 0.4813, 0.6096], ["O", 0.0036, 0.6311, 0.6194], ["O", 0.9061, 0.159, 0.368], ["Ti", 0.0381, 0.4455, 0.6238], ["O", 0.7665, 0.2847, 0.3177], ["Ti", 0.5711, 0.6408, 0.7453], ["O", 0.9174, 0.8976, 0.7573], ["O", 0.4935, 0.1136, 0.4448], ["O", 0.4706, 0.2709, 0.5257], ["O", 0.2315, 0.2691, 0.745], ["O", 0.4852, 0.6575, 0.5652], ["O", 0.4228, 0.559, 0.8948], ["Ti", 0.0782, 0.6017, 0.3528], ["O", 0.5238, 0.9854, 0.5255], ["O", 0.7043, 0.7471, 0.4999], ["Ti", 0.7983, 0.4935, 0.4344], ["Sc", 0.725, 0.6661, 0.5849], ["Sc", 0.0534, 0.8627, 0.7956], ["Ti", 0.5376, 0.692, 0.4838], ["Ti", 0.1068, 0.0413, 0.4975], ["O", 0.2165, 0.991, 0.3431], ["Ti", 0.4793, 0.1038, 0.7553], ["O", 0.7609, 0.2492, 0.4411], ["O", 0.8935, 0.7861, 0.8623], ["Ti", 0.332, 0.4446, 0.837], ["Ti", 0.8356, 0.8749, 0.6827], ["O", 0.6876, 0.829, 0.7371], ["O", 0.1688, 0.6018, 0.4228], ["Ti", 0.5054, 0.9572, 0.4317], ["Ti", 0.5303, 0.402, 0.4729], ["O", 0.9854, 0.6839, 0.7421], ["O", 0.6356, 0.2145, 0.7338], ["O", 0.9191, 0.9706, 0.5084], ["Ti", 0.136, 0.1846, 0.8147], ["O", 0.4839, 0.9585, 0.7767], ["O", 0.1214, 0.3197, 0.8535], ["O", 0.4202, 0.2024, 0.7886], ["O", 0.1338, 0.7691, 0.4912], ["Ti", 0.3268, 0.6887, 0.4007], ["O", 0.3353, 0.8574, 0.4107], ["Ti", 0.7761, 0.8262, 0.8209], ["Ti", 0.7761, 0.4042, 0.5906], ["O", 0.8092, 0.9876, 0.8467], ["Sc", 0.081, 0.1812, 0.6677], ["Ti", 0.8175, 0.6003, 0.7157], ["O", 0.9266, 0.4765, 0.3978], ["O", 0.0579, 0.3828, 0.3384], ["Ti", 0.0651, 0.4122, 0.8065], ["O", 0.6667, 0.2409, 0.5663], ["O", 0.8168, 0.8845, 0.3968], ["O", 0.7889, 0.4632, 0.7693], ["O", 0.7504, 0.0278, 0.4858], ["O", 0.3098, 0.4211, 0.5535], ["O", 0.2506, 0.6824, 0.3141], ["Ti", 0.8098, 0.9869, 0.5673], ["O", 0.4384, 0.3507, 0.6587], ["Ti", 0.1342, 0.3228, 0.5284], ["O", 0.1526, 0.808, 0.8505], ["Ti", 0.2772, 0.5895, 0.7159], ["O", 0.4414, 0.2009, 0.3316], ["O", 0.3289, 0.7324, 0.8868], ["O", 0.0576, 0.5341, 0.8483], ["O", 0.5848, 0.0334, 0.3631], ["Ti", 0.8542, 0.7879, 0.4525], ["Sc", 0.597, 0.2039, 0.3677], ["O", 0.9899, 0.5343, 0.277], ["O", 0.1939, 0.6096, 0.6422], ["O", 0.6214, 0.7176, 0.8435], ["O", 0.3896, 0.0942, 0.6863], ["Ti", 0.8722, 0.0344, 0.4315], ["O", 0.5698, 0.5023, 0.5509], ["O", 0.1393, 0.1779, 0.546], ["Ti", 0.3513, 0.2292, 0.7119], ["O", 0.1106, 0.9427, 0.5699], ["O", 0.8923, 0.7281, 0.5334], ["O", 0.0828, 0.7474, 0.3622], ["O", 0.9663, 0.2385, 0.4931], ["O", 0.2157, 0.2375, 0.3301], ["Ti", 0.8162, 0.2133, 0.5222], ["Ti", 0.8724, 0.2991, 0.3749], ["O", 0.2284, 0.713, 0.747], ["O", 0.3575, 0.5644, 0.3521], ["O", 0.9077, 0.3859, 0.5563], ["O", 0.3337, 0.5265, 0.6546], ["Ti", 0.1967, 0.6966, 0.8356], ["O", 0.7994, 0.1217, 0.5932], ["O", 0.7666, 0.4815, 0.517], ["H", 0.2381, 0.9668, 0.3042], ["H", 0.2706, 0.6253, 0.2924], ["H", 0.9027, 0.4711, 0.2835], ["H", 0.0506, 0.3844, 0.2933], ["H", 0.8597, 0.7017, 0.878], ["H", 0.3581, 0.2518, 0.8463], ["H", 0.3646, 0.6773, 0.8874], ["H", 0.5102, 0.6268, 0.8774]]}, "structure_after_r2scan": {"lattice_angstrom": [[12.271, 0.0, 0.0], [-6.135, 10.627, 0.0], [0.0, 0.0, 21.316]], "sites_fractional": [["Mo", 0.1596, 0.7152, 0.0902], ["Te", 0.8272, 0.3824, 0.0054], ["Te", 0.8234, 0.3792, 0.168], ["Mo", 0.3271, 0.0536, 0.0908], ["Te", 0.9958, 0.7177, 0.0053], ["Te", 0.9943, 0.7176, 0.1745], ["Mo", 0.1571, 0.2125, 0.0923], ["Te", 0.8259, 0.8825, 0.0085], ["Te", 0.8291, 0.884, 0.1751], ["Mo", 0.3308, 0.553, 0.0912], ["Te", 0.993, 0.2127, 0.0057], ["Te", 0.9931, 0.2168, 0.1763], ["Mo", 0.4971, 0.886, 0.0926], ["Te", 0.1637, 0.5496, 0.0058], ["Te", 0.1611, 0.5478, 0.1727], ["Mo", 0.4987, 0.3833, 0.0907], ["Te", 0.1606, 0.051, 0.0054], ["Te", 0.1603, 0.0489, 0.1763], ["Mo", 0.6597, 0.7142, 0.0927], ["Te", 0.326, 0.3811, 0.0105], ["Te", 0.3298, 0.3833, 0.1748], ["Mo", 0.8259, 0.0517, 0.0915], ["Te", 0.4979, 0.7215, 0.009], ["Te", 0.495, 0.7177, 0.1774], ["Mo", 0.6556, 0.2102, 0.0879], ["Te", 0.3294, 0.8862, 0.008], ["Te", 0.326, 0.8844, 0.1748], ["Mo", 0.8277, 0.5534, 0.0891], ["Te", 0.4922, 0.2161, 0.0042], ["Te", 0.4961, 0.2162, 0.1749], ["Mo", 0.9971, 0.8845, 0.0902], ["Te", 0.6604, 0.5516, 0.0053], ["Te", 0.6631, 0.5489, 0.1764], ["Mo", 0.9965, 0.381, 0.0889], ["Te", 0.6598, 0.0465, 0.0046], ["Te", 0.6609, 0.0521, 0.1768], ["O", 0.7253, 0.8443, 0.6108], ["O", 0.7339, 0.0409, 0.7315], ["O", 0.883, 0.2766, 0.801], ["O", 0.2567, 0.5299, 0.8018], ["O", 0.4985, 0.901, 0.655], ["O", 0.3415, 0.7431, 0.5471], ["O", 0.2546, 0.0566, 0.4489], ["Ti", 0.5619, 0.888, 0.7286], ["Ti", 0.178, 0.8709, 0.4153], ["O", 0.5281, 0.55, 0.4405], ["Ti", 0.0974, 0.2457, 0.3701], ["O", 0.7273, 0.6427, 0.7663], ["Ti", 0.0523, 0.765, 0.5553], ["O", 0.1423, 0.0369, 0.8219], ["Ti", 0.3039, 0.1637, 0.3712], ["O", 0.2119, 0.1214, 0.6601], ["O", 0.94, 0.0205, 0.6401], ["O", 0.8519, 0.7414, 0.6588], ["O", 0.7435, 0.4956, 0.6455], ["O", 0.4485, 0.4839, 0.7792], ["Ti", 0.3104, 0.5874, 0.5681], ["O", 0.0032, 0.1495, 0.7648], ["Ti", 0.8433, 0.1024, 0.7919], ["O", 0.381, 0.3207, 0.4241], ["O", 0.1471, 0.8847, 0.7062], ["O", 0.6369, 0.3797, 0.4215], ["Ti", 0.3551, 0.4692, 0.4151], ["O", 0.1813, 0.3542, 0.436], ["Ti", 0.1194, 0.7171, 0.6819], ["O", 0.8177, 0.6421, 0.4133], ["O", 0.5848, 0.5997, 0.6637], ["O", 0.3127, 0.2787, 0.8651], ["Ti", 0.2343, 0.9872, 0.6373], ["Ti", 0.4071, 0.892, 0.5854], ["O", 0.0995, 0.4211, 0.7192], ["O", 0.4548, 0.7072, 0.7375], ["O", 0.5125, 0.8021, 0.4334], ["O", 0.0735, 0.2934, 0.6166], ["O", 0.0653, 0.1093, 0.4198], ["Ti", 0.5125, 0.1475, 0.5316], ["O", 0.2255, 0.8263, 0.6167], ["O", 0.033, 0.8812, 0.4407], ["O", 0.3747, 0.0324, 0.5778], ["O", 0.8886, 0.3928, 0.6706], ["O", 0.1453, 0.4724, 0.5465], ["O", 0.3499, 0.5873, 0.4695], ["Ti", 0.7996, 0.3312, 0.7435], ["Ti", 0.4569, 0.4757, 0.6088], ["O", 0.0034, 0.6362, 0.6165], ["O", 0.911, 0.1625, 0.3696], ["Ti", 0.0479, 0.4286, 0.6271], ["O", 0.7671, 0.2862, 0.3197], ["Ti", 0.5709, 0.6351, 0.7462], ["O", 0.9176, 0.8944, 0.7595], ["O", 0.5012, 0.1147, 0.4483], ["O", 0.4666, 0.2651, 0.5283], ["O", 0.2369, 0.2634, 0.7476], ["O", 0.4946, 0.6539, 0.5639], ["O", 0.4288, 0.5609, 0.8959], ["Ti", 0.0805, 0.6004, 0.3476], ["O", 0.5296, 0.9848, 0.5277], ["O", 0.7078, 0.7497, 0.499], ["Ti", 0.8062, 0.4966, 0.4357], ["Sc", 0.7267, 0.6706, 0.5844], ["Sc", 0.053, 0.8533, 0.7953], ["Ti", 0.5416, 0.6922, 0.4826], ["Ti", 0.1138, 0.0383, 0.4941], ["O", 0.21, 0.9885, 0.3407], ["Ti", 0.4892, 0.1034, 0.7555], ["O", 0.7712, 0.2501, 0.4424], ["O", 0.9, 0.7887, 0.8622], ["Ti", 0.3352, 0.4451, 0.8411], ["Ti", 0.8367, 0.8722, 0.6847], ["O", 0.6884, 0.8231, 0.7376], ["O", 0.1697, 0.6013, 0.4214], ["Ti", 0.5074, 0.9571, 0.4336], ["Ti", 0.5239, 0.3956, 0.4742], ["O", 0.9837, 0.6749, 0.7408], ["O", 0.6421, 0.2075, 0.7256], ["O", 0.9279, 0.9734, 0.5083], ["Ti", 0.1502, 0.1806, 0.8193], ["O", 0.4972, 0.9611, 0.7795], ["O", 0.1366, 0.3229, 0.8566], ["O", 0.4386, 0.2099, 0.7872], ["O", 0.1382, 0.7683, 0.4888], ["Ti", 0.3264, 0.6869, 0.4002], ["O", 0.3376, 0.8586, 0.411], ["Ti", 0.776, 0.8193, 0.8226], ["Ti", 0.7937, 0.411, 0.592], ["O", 0.8035, 0.9779, 0.8477], ["Sc", 0.0856, 0.1773, 0.6766], ["Ti", 0.8158, 0.5929, 0.7181], ["O", 0.9316, 0.4784, 0.3989], ["O", 0.0616, 0.3869, 0.3356], ["Ti", 0.0705, 0.4006, 0.8068], ["O", 0.6774, 0.2492, 0.5652], ["O", 0.8234, 0.89, 0.3974], ["O", 0.7824, 0.4539, 0.7714], ["O", 0.756, 0.0275, 0.4879], ["O", 0.3225, 0.4177, 0.5494], ["O", 0.2554, 0.6833, 0.3137], ["Ti", 0.8194, 0.9892, 0.5692], ["O", 0.4412, 0.3455, 0.6593], ["Ti", 0.142, 0.3158, 0.5266], ["O", 0.1492, 0.7959, 0.8483], ["Ti", 0.2782, 0.5835, 0.7161], ["O", 0.4438, 0.1984, 0.336], ["O", 0.333, 0.7359, 0.8835], ["O", 0.0555, 0.5227, 0.8425], ["O", 0.5895, 0.0344, 0.3662], ["Ti", 0.8588, 0.7911, 0.4518], ["Sc", 0.6008, 0.2036, 0.3701], ["O", 0.978, 0.5358, 0.2789], ["O", 0.1865, 0.5989, 0.6439], ["O", 0.6179, 0.7122, 0.8419], ["O", 0.3866, 0.083, 0.6906], ["Ti", 0.8802, 0.0394, 0.4328], ["O", 0.5813, 0.4991, 0.5513], ["O", 0.1596, 0.1778, 0.5394], ["Ti", 0.3564, 0.2244, 0.7134], ["O", 0.1184, 0.9431, 0.5683], ["O", 0.8951, 0.7359, 0.5341], ["O", 0.0867, 0.7464, 0.3591], ["O", 0.9711, 0.2263, 0.4971], ["O", 0.2196, 0.2395, 0.3276], ["Ti", 0.8203, 0.2095, 0.5238], ["Ti", 0.878, 0.3036, 0.3743], ["O", 0.2274, 0.7044, 0.745], ["O", 0.3597, 0.5635, 0.3532], ["O", 0.9183, 0.3743, 0.5619], ["O", 0.3385, 0.5268, 0.6506], ["Ti", 0.1961, 0.6866, 0.8341], ["O", 0.7991, 0.1177, 0.5959], ["O", 0.8049, 0.4956, 0.5192], ["H", 0.203, 0.9595, 0.298], ["H", 0.2774, 0.6325, 0.2875], ["H", 0.897, 0.4596, 0.2754], ["H", 0.0562, 0.3846, 0.29], ["H", 0.8854, 0.7277, 0.8946], ["H", 0.375, 0.2566, 0.8499], ["H", 0.3727, 0.6845, 0.8861], ["H", 0.5174, 0.6306, 0.8766]]}, "definitions": "The barrier for holes is the channel's valence edge less the insulator's, and that for electrons is the insulator's conduction edge less the channel's. By our own rule, the glass's valence edge passes over one filled level for every 20 anions, which in oxides usually puts it 0.2 to 0.7 eV under the highest, and with nitrogen can put it further. Its conduction edge passes over up to as many empty levels that are spread over fewer than ten atoms.", "run_times": ["r²SCAN and HSE06 on the channel in our DFT code, 2 runs (3 to 12 atoms): 17 to 235 s each on 16 vCPUs (AMD EPYC, Intel Xeon).", "melt, quench and vibrations of the glass with PET-MAD, 6 runs (106 atoms): 1,578 to 1,669 s each on 4 vCPUs (AMD EPYC).", "r²SCAN relaxation of the glass in our DFT code, 6 runs (106 atoms): 140 to 824 s each on 16 vCPUs (AMD EPYC, Intel Xeon).", "levels of the glass in our DFT code, once with HSE06 and twice with dielectric-dependent PBE0, 6 runs (106 atoms): 296 to 1,146 s each on 16 vCPUs (AMD EPYC, Intel Xeon).", "melt and quench of the film with PET-MAD, 16 runs (142 atoms): 2,357 to 2,629 s each on 4 vCPUs (AMD EPYC).", "relaxation of the sheet on the film with PET-MAD and D3, 16 runs (178 atoms): 310 to 706 s each on 4 vCPUs (AMD EPYC, Intel Xeon).", "r²SCAN+rVV10 relaxation of the stack in our DFT code, 16 runs (178 atoms): 113 to 426 s each on 16 vCPUs (AMD EPYC, Intel Xeon)."]}